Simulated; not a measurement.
{"subject": "Diffusion of one Cu adatom at a close-packed step of Au(100)", "series": ["Adatoms at a close-packed step of Au(100), in which the adatom changes", "Cu adatoms at a close-packed step of metals' fcc (100) faces, in which the substrate's metal changes"], "substrate": "The cell has Au₈₀ and one adatom, in 11.60 × 13.29 Å at 84°, and is 24.1 Å high. It was cut from the fcc crystal (a = 4.101 Å in r²SCAN+rVV10), with close-packed rows along x, and its lowest 40 atoms are held. The slab is the vicinal (9 1 1) face, whose straight steps have no kinks and lie only four or five rows apart. The clean slab was relaxed in each semilocal method, also from one random shake, which found nothing lower by over 0.02 eV. No other reconstruction was tried, whatever the real face does.", "method": {"r²SCAN+rVV10": "Plane-wave PAW in the DFT code, with a cutoff of 450 eV (the middle of a smooth one), 3 × 3 k-points centred on Γ, Gaussian smearing of 0.15 eV extrapolated to zero, and a dipole correction. Sites and saddles were run without spin, unless a test of each found a lower magnetic state. Each site and saddle is converged to 0.03 eV/Å on DFT's own forces, and each saddle's DFT curvature along its path is negative or nearly zero, unless a doubt says otherwise. Forces had an SCF tolerance of 1e-6 eV an atom, which is looser than the default. Each energy had the default, and the program's search for lower electronic states.", "PBEsol": "Converged in the same way at its own lattice constant (-0.4%), with a cutoff of 420 eV. Its points began at r²SCAN+rVV10's, and it had no search of its own for other sites or paths.", "RPBE": "Converged in the same way at its own lattice constant (+2.4%), with a cutoff of 420 eV. Its points began at r²SCAN+rVV10's, and it had no search of its own for other sites or paths.", "search": "The learned potential PET-MAD-S v1.6.0, corrected to this case's 24 r²SCAN+rVV10 points, proposed the structures. From 19 unlike places it found 4 sites and traced 6 paths between sites, and 1 exchange with one surface atom, of which DFT followed the lowest if it came within about 0.6 eV of the hops. Every energy here is DFT's, but which sites a saddle joins, and the stability of each point in other directions, rest on that corrected potential.", "left_out": "The energies have no zero-point or thermal part, and no spin–orbit coupling. The cell is neutral, and the surface has no defects but those named."}, "known_errors": ["Against 5 measured barriers along steps, r²SCAN+rVV10's median error is 35% (0.27 eV), and against 10 measured Ehrlich–Schwoebel barriers it is 0.15 eV (120% of their mean size), with 0.68 eV the worst. PBEsol's are 39% and 136%, and RPBE's 30% and 98%. Always guessing the median measured value would err by 18% and 0.05 eV (44%), so both miss our marks. It was noticed afterwards that one measured descent probably counts from a trap at the step's brink. Counted so, r²SCAN+rVV10's median error falls to 0.10 eV (85%), which still misses. Real steps have kinks, at which descent can be easier. On flat faces, mostly of metals, r²SCAN+rVV10's barriers have a median error of 26% against 87 measurements, which misses our mark of 20%.", "Against 26 measured adsorption energies of metal atoms, nearly all on metals, r²SCAN+rVV10's median error is 26% (0.53 eV; always guessing the measured median gives 15%), and it binds too strongly in 21. That misses our mark of 10%.", "A harder search from other starts, begun on another potential, was made for 7 random cases of this sort (1 slower one had not ended, and may do worse). It changed none of 27 barriers by over 0.03 eV, and 1 more had a value in only one of the searches. Rearranged structures are only met by chance, and it met one over 0.1 eV below the usual search's lowest in none of those cases.", "In 4 random cases at steps, one more layer with a finer k-mesh and more vacuum changed barriers by a mean of 0.02 eV (4% of their mean size) and at most 0.05 eV, and adsorption energies by a mean of 0.01 eV (1% or less of their mean size) and at most 0.01 eV. It changed one case's Ehrlich–Schwoebel barriers by more, from +0.09 to -0.06 eV by a hop, and from -0.07 to -0.16 by exchange. Wider terraces weren't tried. "], "meanings": "An adsorption energy is from the clean slab and the free atom, and is negative where the atom binds. The terrace's hop runs along the step, between the first and second rows behind the edge's own. A barrier for descending counts from the lowest site at the brink, or from the terrace's if the brink has none. An Ehrlich–Schwoebel barrier is the descent's saddle less that of the terrace's hop. In an exchange the adatom takes the place of an atom of the edge, and pushes it out to the step's foot. Exchange on the terrace and along the foot isn't covered, though on some (100) faces it is the terrace's easier move.", "energies_eV": {"barrier for hopping on the terrace": {"r²SCAN+rVV10": 0.855, "PBEsol": 0.867, "RPBE": 0.674}, "barrier for hopping along the step's foot": {"r²SCAN+rVV10": 0.563, "PBEsol": 0.594, "RPBE": 0.455}, "barrier for descending by a hop": {"r²SCAN+rVV10": 1.039, "PBEsol": 1.03, "RPBE": 0.767}, "Ehrlich–Schwoebel barrier, by a hop": {"r²SCAN+rVV10": 0.18, "PBEsol": 0.151, "RPBE": 0.078}, "barrier for descending by exchange": {"r²SCAN+rVV10": 0.441, "PBEsol": 0.523, "RPBE": 0.291}, "Ehrlich–Schwoebel barrier, by exchange": {"r²SCAN+rVV10": -0.417, "PBEsol": -0.356, "RPBE": -0.398}, "energy at the step's foot, from the terrace": {"r²SCAN+rVV10": -0.176, "PBEsol": -0.171, "RPBE": -0.1}, "adsorption energy at the step's foot": {"r²SCAN+rVV10": -3.788, "PBEsol": -3.736, "RPBE": -2.706}}, "agreement_between_methods": ["The barrier for hopping along the step's foot spans 0.139 eV among these 3 methods, or 26% of their mean size.", "The adsorption energy at the step's foot spans 1.082 eV among these 3 methods, or 32% of their mean size.", "Of descent by a hop and descent by exchange, descent by exchange is lower in r²SCAN+rVV10, PBEsol and RPBE.", "They agree on the sign of each energy that more than one of them gives."], "rates_per_second": {"about": "At 25, 100, 250 and 400 °C, for crossing one copy of that saddle from the site that its barrier counts from, by transition-state theory with no tunnelling or recrossing. Every method takes r²SCAN+rVV10's prefactors, which treat the adatom alone, on a held slab, as a quantum harmonic oscillator. The prefactors haven't been checked against measurements, and an error of 0.1 eV in a barrier changes a rate 49-fold at 25 °C and 5.6-fold at 400 °C.", "hopping on the terrace": {"prefactor": "4.3e12, 4.3e12, 4.3e12, 4.2e12 (from vibrations of 4.5, 4.7 and 5.0 THz at the site, and 4.4 and 5.7 THz across the saddle)", "r²SCAN+rVV10": "1.5e-2, 1.2e1, 2.5e4, 1.7e6", "PBEsol": "9.5e-3, 8.3e0, 1.9e4, 1.4e6", "RPBE": "1.7e1, 3.4e3, 1.4e6, 3.8e7", "fastest_over_slowest": "1.8e3, 4.0e2, 72, 28"}, "hopping along the step's foot": {"prefactor": "5.0e12, 4.9e12, 4.9e12, 4.9e12 (from vibrations of 4.0, 4.4 and 4.8 THz at the site, and 3.0 and 5.8 THz across the saddle)", "r²SCAN+rVV10": "1.5e3, 1.2e5, 1.8e7, 3.0e8", "PBEsol": "4.5e2, 4.7e4, 9.3e6, 1.7e8", "RPBE": "1.0e5, 3.5e6, 2.0e8, 1.9e9", "fastest_over_slowest": "2.2e2, 75, 22, 11"}, "descending by a hop": {"prefactor": "4.3e12, 4.3e12, 4.3e12, 4.3e12 (from vibrations of 4.5, 4.8 and 4.9 THz at the site, and 4.4 and 5.6 THz across the saddle)", "r²SCAN+rVV10": "1.2e-5, 4.0e-2, 4.2e2, 7.1e4", "PBEsol": "1.7e-5, 5.3e-2, 5.1e2, 8.3e4", "RPBE": "4.7e-1, 1.9e2, 1.7e5, 7.7e6", "fastest_over_slowest": "4.0e4, 4.7e3, 4.2e2, 1.1e2"}, "descending by exchange": {"prefactor": "4.3e12, 4.3e12, 4.3e12, 4.2e12 (assumed to be that for hopping on the terrace, so these rates may be tenfold off or more)", "r²SCAN+rVV10": "1.5e5, 4.7e6, 2.4e8, 2.1e9", "PBEsol": "6.2e3, 3.7e5, 3.9e7, 5.2e8", "RPBE": "5.2e7, 5.0e8, 6.7e9, 2.8e10", "fastest_over_slowest": "8.3e3, 1.4e3, 1.7e2, 55"}}, "sites_and_saddles_in_r²SCAN+rVV10": {"terrace site": {"nearest_neighbours_A": "4 Au at 2.51", "distance_beyond_the_edge's_row_A": -4.25, "height_over_the_edge's_row_A": 1.46, "most_displaced_atom_of_the_slab": "Au, by 0.14 Å", "adatom's_Bader_charge_e": 0.32, "adatom's_Hirshfeld_moment_muB": 0.0, "change_in_the_work_function_eV": -0.13, "atoms_around_the_adatom_A": "Cu 0.00 0.00 0.00; Au 1.56 1.65 -1.06; Au -1.56 1.66 -1.06; Au -1.54 -1.30 -1.49; Au 1.54 -1.30 -1.49; Au 0.00 0.49 -3.27"}, "saddle on the terrace": {"energy_over_the_terrace_site_eV": 0.855, "nearest_neighbours_A": "2 Au at 2.43", "distance_beyond_the_edge's_row_A": -4.24, "height_over_the_edge's_row_A": 1.99, "most_displaced_atom_of_the_slab": "Au, by 0.14 Å", "adatom's_Bader_charge_e": 0.3, "adatom's_Hirshfeld_moment_muB": 0.0, "change_in_the_work_function_eV": -0.3, "adatom's_rough_share_of_the_motion_along_the_path": 0.92, "atoms_around_the_adatom_A": "Cu 0.00 0.00 0.00; Au 0.00 1.80 -1.63; Au 0.00 -1.28 -2.07; Au 2.90 1.65 -1.61; Au -2.90 1.65 -1.62; Au -2.89 -1.15 -2.02; Au 2.89 -1.16 -2.03; Au -1.43 0.57 -3.84; Au 1.44 0.57 -3.84"}, "site at the brink": {"energy_over_the_terrace_site_eV": -0.004, "nearest_neighbours_A": "2 Au at 2.50, 1 Au at 2.51, 1 Au at 2.52", "distance_beyond_the_edge's_row_A": -1.38, "height_over_the_edge's_row_A": 1.37, "most_displaced_atom_of_the_slab": "Au, by 0.14 Å", "adatom's_Bader_charge_e": 0.31, "adatom's_Hirshfeld_moment_muB": 0.0, "change_in_the_work_function_eV": -0.13, "atoms_around_the_adatom_A": "Cu 0.00 0.00 0.00; Au 1.55 -1.35 -1.43; Au -1.54 -1.35 -1.43; Au 1.53 1.65 -1.11; Au -1.52 1.66 -1.12; Au 0.01 0.53 -3.24"}, "saddle of the descent by a hop": {"energy_over_the_terrace_site_eV": 1.035, "nearest_neighbours_A": "2 Au at 2.43", "distance_beyond_the_edge's_row_A": 0.52, "height_over_the_edge's_row_A": 1.81, "most_displaced_atom_of_the_slab": "Au, by 0.13 Å", "adatom's_Bader_charge_e": 0.28, "adatom's_Hirshfeld_moment_muB": 0.0, "change_in_the_work_function_eV": -0.36, "adatom's_rough_share_of_the_motion_along_the_path": 0.98, "atoms_around_the_adatom_A": "Cu 0.00 0.00 0.00; Au 1.57 -0.25 -1.84; Au -1.57 -0.25 -1.84; Au 0.00 1.69 -3.30; Au 1.45 -3.09 -2.20; Au -1.45 -3.09 -2.20; Au 0.00 -1.26 -3.99"}, "saddle of the descent by exchange": {"energy_over_the_terrace_site_eV": 0.437, "nearest_neighbours_A": "1 Au at 2.46, 1 Au at 2.51, 1 Au at 2.52, 1 Au at 2.55, 1 Au at 2.92", "distance_beyond_the_edge's_row_A": -0.71, "height_over_the_edge's_row_A": 0.3, "most_displaced_atom_of_the_slab": "Au, by 1.60 Å, with its neighbours 1 Cu at 2.46, 1 Au at 2.65, 1 Au at 2.79, 1 Au at 2.82 Å", "adatom's_Bader_charge_e": 0.37, "adatom's_Hirshfeld_moment_muB": 0.0, "change_in_the_work_function_eV": -0.06, "adatom's_rough_share_of_the_motion_along_the_path": 0.51, "atoms_around_the_adatom_A": "Cu 0.00 0.00 0.00; Au -1.15 2.12 0.49; Au -0.74 -2.35 -0.49; Au 0.85 -0.27 -2.36; Au 2.45 0.72 -0.13; Au -1.96 -0.27 -2.14; Au 2.11 -2.06 -0.49; Au 0.78 2.58 -1.51; Au -3.55 0.84 -0.15; Au -2.24 2.74 -1.85; Au -3.57 -2.06 -0.52"}, "site at the step's foot": {"energy_over_the_terrace_site_eV": -0.176, "nearest_neighbours_A": "2 Au at 2.52, 2 Au at 2.59, 1 Au at 2.74", "distance_beyond_the_edge's_row_A": 2.91, "height_over_the_edge's_row_A": -0.39, "most_displaced_atom_of_the_slab": "Au, by 0.23 Å", "adatom's_Bader_charge_e": 0.35, "adatom's_Hirshfeld_moment_muB": 0.0, "change_in_the_work_function_eV": -0.08, "atoms_around_the_adatom_A": "Cu 0.00 0.00 0.00; Au 1.60 -1.03 -1.65; Au -1.61 -1.04 -1.64; Au -1.47 1.81 -1.12; Au 1.46 1.83 -1.12; Au 0.00 -2.74 -0.06; Au 0.00 0.60 -3.45; Au 2.93 -2.96 -0.04; Au -2.93 -2.97 -0.04"}, "saddle along the step's foot": {"energy_over_the_terrace_site_eV": 0.387, "nearest_neighbours_A": "1 Au at 2.42, 1 Au at 2.68, 1 Au at 2.69, 1 Au at 2.71", "distance_beyond_the_edge's_row_A": 2.43, "height_over_the_edge's_row_A": 0.16, "most_displaced_atom_of_the_slab": "Au, by 0.41 Å", "adatom's_Bader_charge_e": 0.35, "adatom's_Hirshfeld_moment_muB": 0.0, "change_in_the_work_function_eV": -0.14, "adatom's_rough_share_of_the_motion_along_the_path": 0.84, "atoms_around_the_adatom_A": "Cu 0.00 0.00 0.00; Au -0.04 -0.52 -2.36; Au 1.40 -2.23 -0.48; Au -0.04 2.24 -1.49; Au -1.46 -2.23 -0.49; Au 2.89 -0.36 -1.95; Au -2.97 -0.37 -1.97; Au 2.84 2.41 -1.65; Au -2.92 2.40 -1.65"}}, "clean_surface": {"work_function_eV": {"r²SCAN+rVV10": 5.13, "PBEsol": 5.18, "RPBE": 4.89}}, "free_atom": {"moment_muB": {"r²SCAN+rVV10": 1.0, "PBEsol": 1.0, "RPBE": 1.0}}, "run_times": ["r²SCAN+rVV10 relaxation of a bulk metal in the DFT code (1 atoms): 8 s on 8 vCPUs (AMD EPYC).", "r²SCAN+rVV10 relaxation of a clean slab (80 atoms): 1,035 s on 16 vCPUs (AMD EPYC 9755).", "search for sites and paths on the learned potential PET-MAD-S v1.6.0 (81 atoms): 401 s on 8 vCPUs (Intel Xeon).", "r²SCAN+rVV10 single points that steer the search in the DFT code, 4 runs (81 atoms): 11 to 20 s each on one H100.", "search for sites and paths on the learned potential PET-MAD-S v1.6.0, corrected to the DFT points so far, 2 runs (81 atoms): 400 to 405 s each on 8 vCPUs (Intel Xeon).", "r²SCAN+rVV10 points that settle a minimum, and its search for lower states, in the DFT code, 3 runs (81 atoms): 40 to 77 s each on one H100.", "r²SCAN+rVV10 points that settle a saddle, and its search for lower states, in the DFT code, 4 runs (81 atoms): 44 to 52 s each on one H100.", "r²SCAN+rVV10 single point of a clean slab, with the search for lower states, in the DFT code (80 atoms): 721 s on 16 vCPUs (AMD EPYC).", "r²SCAN+rVV10 states of a free atom in the DFT code (1 atoms): 31 s on 8 vCPUs (AMD EPYC).", "r²SCAN+rVV10 single points for the adatom's vibrations in the DFT code, 6 runs (81 atoms): 26 to 37 s each on one H100.", "PBEsol relaxation of a bulk metal in the DFT code (1 atoms): 7 s on 8 vCPUs (AMD EPYC).", "PBEsol relaxation of a clean slab, 2 runs (80 atoms): 87 to 817 s each on 16 vCPUs (Intel Xeon 6975P-C, Intel Xeon Platinum 8488C).", "PBEsol single point of a clean slab, with the search for lower states, in the DFT code (80 atoms): 424 s on 16 vCPUs (Intel Xeon 6975P-C).", "PBEsol states of a free atom in the DFT code (1 atoms): 11 s on 8 vCPUs (AMD EPYC).", "PBEsol points that settle a minimum, and its search for lower states, in the DFT code, 3 runs (81 atoms): 31 to 53 s each on one H100.", "PBEsol points that settle a saddle, and its search for lower states, in the DFT code, 4 runs (81 atoms): 33 to 36 s each on one H100.", "RPBE relaxation of a bulk metal in the DFT code (1 atoms): 7 s on 8 vCPUs (AMD EPYC).", "RPBE relaxation of a clean slab, 2 runs (80 atoms): 122 to 603 s each on 16 vCPUs (AMD EPYC 9755).", "RPBE single point of a clean slab, with the search for lower states, in the DFT code (80 atoms): 672 s on 16 vCPUs (AMD EPYC 9755).", "RPBE states of a free atom in the DFT code (1 atoms): 11 s on 8 vCPUs (AMD EPYC).", "RPBE points that settle a minimum, and its search for lower states, in the DFT code, 3 runs (81 atoms): 31 to 52 s each on one H100.", "RPBE points that settle a saddle, and its search for lower states, in the DFT code, 4 runs (81 atoms): 32 to 54 s each on one H100."]}